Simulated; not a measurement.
{"formula": "Mn2VO6", "space_group": "P4_2/mnm", "property": "electric field gradients and quadrupole couplings", "method": {"name": "r²SCAN+U (U = 1.7 eV on Mn and 1 eV on V)", "program": "dft", "known_error": "In our tests on 74 crystals, none a known magnet or with a U, 83 quadrupole couplings lay typically 10% from the measured ones, but small ones can be far off, and in four salts with nearly degenerate d orbitals Fe's Mössbauer splittings were mostly 1.6 to 3 times too large."}, "notes": ["The gradients are for atoms at rest. Vzz is the tensor's principal value of largest size. A coupling is the size of eQVzz/h, for the isotope's tabulated quadrupole moment Q (Stone, IAEA, INDC(NDS)-0833, 2021). A site's number counts its element's sites in the structure's order.", "The gradients are those of the magnetic state, whose order, uneven filling of the orbitals or slight distortion can give a site a gradient or an asymmetry that the structure's symmetry forbids. Where it makes a site's atoms differ, the largest is given. An NQR line leaves out the hyperfine field of that order, which would split it.", "The remaining notes are on the crystal's structure and ground state.", "In our tests on oxides, the gap in r²SCAN with a U missed measured ones by 0.5 eV on average, and was about as often too wide as too narrow.", "r²SCAN+U can choose the wrong magnetic order, or give one to a crystal that really has none."], "caution": "Some of these results are doubtful; see the notes after them.", "structure": {"cell": {"a": 4.432, "c": 8.703}, "sites": [["Mn", "4e", 0, 0, 0.3331], ["V", "2a", 0, 0, 0], ["O", "4f", 0.305, 0.305, 0], ["O", "8j", 0.3051, 0.3051, 0.3328]], "relaxed_in": "r²SCAN+U (U = 1.7 eV on Mn and 1 eV on V)", "starting_structure": "a calculated one from the Alexandria database"}, "values": {"sites": {"Mn": {"Vzz_1e21_V_per_m2": 1.9, "asymmetry": 0.13, "isotope": "55Mn", "quadrupole_coupling_size_MHz": 15.2, "highest_NQR_line_MHz": 4.53}, "V": {"Vzz_1e21_V_per_m2": 8.67, "asymmetry": 0.49, "Vzz_axis": "at right angles to c (towards a neighbouring O)", "isotope": "51V", "quadrupole_coupling_size_MHz": 10.9, "highest_NQR_line_MHz": 2.28}, "O1": {"Vzz_1e21_V_per_m2": -8.75, "asymmetry": 0.08, "isotope": "17O", "quadrupole_coupling_size_MHz": 5.42, "highest_NQR_line_MHz": 1.62}, "O2": {"Vzz_1e21_V_per_m2": -7.79, "asymmetry": 0.92, "isotope": "17O", "quadrupole_coupling_size_MHz": 4.82, "highest_NQR_line_MHz": 1.29}}}, "ground_state": {"method": "r²SCAN+U", "program": "dft", "energy_above_hull_meV_per_atom": 16, "magnetic_order": "ferromagnetic"}, "notes_on_the_results": {"notes": ["By Löwdin's projections, V's d orbitals hold 3.14 electrons, and dxy + dx²−y² − (dxz + dyz)/2 − dz² is +0.48, with z along the axis of Vzz. These counts move charge from anions to cations, so they compare only between sites with like neighbours, and to about 0.03 electron. A positive imbalance makes Vzz more positive, but uneven p orbitals, which aren't counted, often outweigh it.", "Where the asymmetry is near 1, Vzz's sign and axis say little.", "The remaining notes are on the crystal's structure and ground state.", "The gap depends on the magnetic order: on the k-points of the final runs in r²SCAN+U, an order with opposed spins at +15.6 meV per Mn or V atom has a gap about 0.4 eV wider than the given order's.", "The electrons with a U may settle in several states, and this is the lowest that a search found in this cell."]}, "run_times": {"this_property": ["r²SCAN+U single point with electric field gradients (18 atoms, 288 k-points, spin-polarised): 16 s on 16 vCPUs (AMD EPYC).", "r²SCAN+U single point (18 atoms, 288 k-points, spin-polarised): 19 s on 16 vCPUs (AMD EPYC).", "Together these used 9.3 vCPU-minutes."]}}